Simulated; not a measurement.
{"formula": "OsICl6", "space_group": "C2/m", "property": "relaxed structure and formation energy", "method": {"name": "r²SCAN+rVV10", "program": "dft", "known_error": "On crystals of molecules or chains in our tests, it missed measured formation enthalpies by 0.07 eV per atom and volumes by 3% on average. Its competing phases and elements may have used any of our builds. Put on one zero, their energies agreed within 0.13 meV per atom in nine of ten, but about one magnetic run in fifty ended in another state."}, "notes": ["The values with spin–orbit coupling rest on a further run, with no atom moved and the spins started along c. All the others leave it out.", "The hull is built from a list of measured and predicted phases of these elements, in the same method. Most of those were relaxed by a learned potential and then loosely by DFT, which in a few left the potential's cell as it was.", "In our tests the cohesive energies of 22 transition metals missed by 0.4 eV per atom on average, and a compound carries its elements' errors in proportion.", "A label such as Cl1 counts that element's sites, in the structure's order.", "The formation energy is relative to hcp Os, solid I₂ and Cl₂ molecules.", "Our list of phases has no other structure of this formula, so none was compared.", "Its gap is called direct or indirect in the zone of the magnetic cell, which is twice as large as the crystal's primitive cell and folds its bands.", "Without a U, the gap in r²SCAN+rVV10 of a compound with moments on an open d shell can be several times too narrow.", "The magnetic orders were compared without spin–orbit coupling, which is strong on Os, and can change which is lowest.", "r²SCAN+rVV10 can choose the wrong magnetic order, or give one to a crystal that really has none."], "structure": {"cell": {"a": 10.648, "b": 7.783, "c": 6.852, "beta": 128.43}, "sites": [["Os", "2a", 0, 0, 0], ["I", "2d", 0, 0.5, 0.5], ["Cl", "4g", 0, 0.2923, 0], ["Cl", "4i", 0.1496, 0, 0.8666], ["Cl", "4i", 0.2304, 0, 0.424]], "relaxed_in": "r²SCAN+rVV10", "before_relaxation": {"source": "a calculated one from the Alexandria database", "space_group": "C2/c", "cell": {"a": 11.42, "b": 8.35, "c": 12.16, "beta": 91.26}, "sites": [["Os", "4c", 0.25, 0.25, 0], ["I", "4e", 0, 0.2358, 0.25], ["Cl", "8f", 0.0475, 0.2324, 0.0433], ["Cl", "8f", 0.1942, 0.2743, 0.8189], ["Cl", "8f", 0.2425, 0.4767, 0.5196]]}}, "values": {"formation_energy_eV_per_atom": -0.541, "energy_above_hull_meV_per_atom": 28, "cohesive_energy_eV_per_atom": 2.78, "band_gap_eV": 0.33, "gap_is_direct": false, "least_direct_gap_eV": 0.53, "density_g_per_cm3": 3.96, "volume_Å3_per_atom": 27.8, "magnetic_order": "antiferromagnetic", "kind_of_order_is_decided_in_this_method": true, "net_moment_μB_per_formula_unit": 0.0, "formation_energy_with_spin_orbit_eV_per_atom": -0.55, "band_gap_with_spin_orbit_eV": 0.3, "dimensions_of_bonding": 1, "is_polar": false, "nearest_neighbours_Å": {"Os–Cl": 2.27, "I–Cl": 2.58}, "neighbours": {"Os": "6 Cl (2 at 2.27, 2 at 2.28 and 2 at 2.37 Å) [OsCl₆ octahedron]", "I": "2 Cl at 2.58 Å (180° apart)", "Cl1": "1 Os at 2.27 Å", "Cl2": "1 Os at 2.28 Å", "Cl3": "1 Os at 2.37 Å and 1 I at 2.58 Å (Os–Cl–I 115°)"}, "lowest_mixture_of_other_formulas": [{"formula": "OsCl5", "space_group": "P-1", "share_of_atoms": 0.75, "formation_energy_eV_per_atom": -0.674, "structure_is_from": "OQMD"}, {"formula": "ICl", "space_group": "P2_1/c", "share_of_atoms": 0.25, "formation_energy_eV_per_atom": -0.251, "structure_is_from": "the Materials Project"}], "energy_above_that_mixture_meV_per_atom": 28}, "notes_on_the_results": {"notes": ["DFT reaches this structure both by itself and after a learned potential has taken the relaxation's first steps. No distortion of lower symmetry was looked for, except any that an order of spins or orbitals brings, so the crystal may be unstable against one.", "The crystal's relaxation began in space group C2/c with 16 atoms in the primitive cell, and ended within 0.03 Å of the higher symmetry of space group C2/m.", "The strongest bonds, judged by their lengths, form chains, and the shortest contact between those is Cl–Cl at 3.23 Å.", "Spin–orbit coupling changes the gap by at most a third, and on average narrows the direct gaps by under a third of the least one, so the bands are taken not to be inverted by it."]}, "run_times": {"relaxation_and_ground_state": ["The learned potential PET-MAD, first guess at the structure, which DFT may not use (16 atoms): 20 s on 4 vCPUs (AMD EPYC).", "r²SCAN+rVV10 single point, 24 runs (spin-polarised): from 8 s (16 atoms, 24 k-points) to 39 s (32 atoms, 24 k-points, light settings) on 16 vCPUs (Intel Xeon), summing to 8.1 min.", "r²SCAN+rVV10 single point (16 atoms, 48 k-points, light settings): 16 s on 4 vCPUs (Intel Xeon).", "r²SCAN+rVV10 relaxation, 6 runs (spin-polarised): from 14 s (16 atoms, 24 k-points, 2 steps) to 93 s (32 atoms, 24 k-points, 8 steps) on 16 vCPUs (Intel Xeon), summing to 3.8 min.", "r²SCAN+rVV10 single point with band energies, 4 runs (16 atoms, spin-polarised): from 13 s (36 k-points, bands at 13 k-points) to 41 s (96 k-points, bands at 104 k-points) on 16 vCPUs (Intel Xeon), summing to 1.7 min.", "r²SCAN+rVV10+SOC single point with band energies, 2 runs (16 atoms, 36 k-points): 35 s (bands at 13 k-points) and 49 s (with a search for the band edges over many further k-points) on 16 vCPUs (Intel Xeon).", "Together these used 4.1 vCPU-hours."]}}